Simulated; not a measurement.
{"formula": "Ti12AuIn3", "space_group": "P4/mmm", "property": "Mössbauer parameters", "of": {"nucleus": "197Au"}, "method": {"name": "r²SCAN", "program": "dft", "known_error": "Those of linear gold(I) were 11 to 38% too small, and those of square-planar gold(III) up to 1.9 mm/s off, most of all where the measured one is near zero. These runs use the DFT code's usual PAW data, as the ground state did."}, "notes": ["The hyperfine field rests on the calculated magnetic order, leaves out its orbital and dipolar parts, which can be as large, and isn't given as a value. It has hardly been tested at this nucleus, and may be several times off.", "Spin–orbit coupling is left out, which can move the gradients at and beside Au and In. In our tests it moved some heavy elements' by next to nothing, and Bi's in Bi₂Se₃ by over half.", "The gradients are those of the magnetic state, whose order, uneven filling of the orbitals or slight distortion can give a site a gradient or an asymmetry that the structure's symmetry forbids.", "The line was fitted to shifts from −1.47 to +2.45 mm/s, so one outside that range may be further off.", "The remaining notes are on the crystal's structure and ground state.", "r²SCAN can give a metal moments that are too large, or that the real one lacks, and can choose the wrong order."], "caution": "The crystal's structure or ground state is in some doubt; see the notes after the results.", "values": {"sites": {"Au": {"isomer_shift_mm_per_s": null, "quadrupole_splitting_mm_per_s": 0.25, "Vzz_1e21_V_per_m2": 2.34, "asymmetry": 0, "Vzz_axis": "along c", "contact_hyperfine_field_T": null}}}, "structure": {"cell": {"a": 4.199, "c": 16.58}, "sites": [["Ti", "1a", 0, 0, 0], ["Ti", "1b", 0, 0, 0.5], ["Ti", "2g", 0, 0, 0.2439], ["Ti", "4i", 0, 0.5, 0.1177], ["Ti", "4i", 0, 0.5, 0.372], ["Au", "1c", 0.5, 0.5, 0], ["In", "1d", 0.5, 0.5, 0.5], ["In", "2h", 0.5, 0.5, 0.2455]], "relaxed_in": "r²SCAN", "starting_structure": "a calculated one from the Alexandria database"}, "ground_state": {"method": "r²SCAN", "program": "dft", "energy_above_hull_meV_per_atom": 31, "magnetic_order": "ferromagnetic"}, "notes_on_the_results": {"notes": ["The parameters are for atoms at rest. Velocities are for the γ ray of 77.3 keV. The splitting has the sign of eQVzz, for the ground level's tabulated quadrupole moment Q of +547 mb (Stone, IAEA, INDC(NDS)-0833, 2021).", "At Au the isomer shift comes out as +5.02 mm/s.", "At Au the calculation gives a contact hyperfine field of −115.4 T, counted as positive along the crystal's net spin moment.", "The isomer shift is against a source in Pt, from the density at the nucleus by a straight line that is fitted to the measured shifts of 12 sites. It misses those by nearly a fifth of their range, so the shift isn't given as a value.", "The remaining notes are on the crystal's structure and ground state.", "A further run with spin–orbit coupling ended with markedly other moments than the ground state's, which may or may not be the coupling's doing."]}, "run_times": {"this_property": ["r²SCAN single point with electric field gradients (16 atoms, 676 k-points, spin-polarised): 1.8 min on 16 vCPUs (Intel Xeon).", "r²SCAN single point with electric field gradients on a coarser k-mesh as a check (16 atoms, 288 k-points, spin-polarised): 2.4 min on 4 vCPUs (Intel Xeon).", "Together these used 38 vCPU-minutes."]}}